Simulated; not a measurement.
{"formula": "BaAg6In6", "space_group": "Immm", "property": "optical response and colour of a metal", "method": {"name": "r²SCAN", "program": "dft", "known_error": "In our tests on 21 metals, its reflectance near 633 nm missed the measured one by 4 percentage points in the median, but by 19 to 28 in copper, TiN and AuAl₂, and in an earlier test by 38 in VN."}, "notes": ["The spectrum is that of independent particles, without local fields or spin–orbit coupling. The free electrons' damping isn't calculated, but taken as 0.1 eV. The transitions between bands are smeared by 0.1 eV, and their lifetimes, which would smooth peaks and dips, are left out.", "A reflectance is a flat surface's at normal incidence, and the colour is that of its mirror reflection in daylight. They and ε are means over polarisations. The film is free-standing and has that mean ε, and the sunlight is AM1.5G. The sphere is far smaller than the wavelength, and a value for a range is a mean over photon energy.", "r²SCAN puts the filled d bands of Ag too high, so any transitions from them begin too low, in a true metal by some tenths of an eV.", "The lowest plasmon is taken as the first energy at which ε₁ rises through zero with an ε₂ under 2, or under 5 if that zero is sharp. The strongest peak of energy loss can lie far higher. Over 8 eV ε₁ often grazes zero, so the plasmon can be many eV wide, and another zero could have counted. Its energy hasn't been tested against measurement."], "values": {"unscreened_plasma_energy_of_free_electrons_eV": 4.67, "least_unscreened_plasma_energy_over_polarisations_eV": 4.25, "polarisation_of_plasmon_and_onset": "along a", "lowest_plasmon_eV": 9.69, "interband_onset_eV": null, "reflectance_percent": {"450 nm": 70, "550 nm": 73, "633 nm": 74, "650 nm": 74}, "permittivity_at_633_nm": {"ε1": -20, "ε2": 24}, "interband_ε2": {"0.5 eV": 88, "0.75 eV": 69, "1 eV": 61, "1.25 eV": 48, "1.5 eV": 37, "2 eV": 22, "3 eV": 8.9, "5 eV": 3.2}, "plasmonic_quality_−ε1/ε2_at_633_nm": 0.83, "colour_CIELAB": {"L*": 89, "a*": 0, "b*": 3, "C*": 3}, "sunlight_absorbed_by_an_opaque_piece_percent": 27, "daylight_through_a_10_nm_film_percent": 20, "width_of_hyperbolic_range_eV": 0.0, "absorption_of_a_small_sphere_in_water_um2_per_um3": {"400 to 700 nm": 14, "700 to 1350 nm": 2.9}, "mean_interband_ε2_from_800_to_2500_nm": 58}, "structure": {"cell": {"a": 5.756, "b": 9.925, "c": 10.02}, "sites": [["Ba", "2a", 0, 0, 0], ["Ag", "4h", 0, 0.2689, 0.5], ["Ag", "8k", 0.25, 0.25, 0.25], ["In", "4g", 0, 0.3491, 0], ["In", "4i", 0, 0, 0.3512], ["In", "4j", 0.5, 0, 0.2044]], "relaxed_in": "r²SCAN", "starting_structure": "a calculated one from the Alexandria database"}, "ground_state": {"method": "r²SCAN", "program": "dft", "energy_above_hull_meV_per_atom": 18, "magnetic_order": "none"}, "notes_on_the_results": {"notes": ["The free electrons' plasma energy is 4.67 eV (5.4 along a, 4.2 along b and 4.3 along c). The plasmon is given for light polarised along a, where the crystal conducts best. With the transitions between bands, the lowest plasmon lies at 9.69 eV, where that polarisation's ε₁ rises through zero and ε₂, with the free electrons' part, is 1.1.", "For light polarised along a, the ε₂ of the transitions between bands is already over 1 at 0.3 eV, the lowest energy that is looked at, so no onset is given. A clear window, in which it stays under 1 just above the plasmon, is looked for only where the plasmon lies under 5 eV.", "At 633 nm, depending on the polarisation, it reflects 77% along a, 74% along b and 73% along c, a contrast of 4 points.", "The absorption of a small sphere of it in water has no strong, clear peak between 0.5 and 5 eV, but rises to 164 μm² per μm³ by 5 eV. The sphere's plasmon needs ε₁ near −3.5 and a small ε₂."]}, "run_times": {"this_property": ["r²SCAN single point with independent-particle optics (13 atoms, 256 k-points, 128-point k-mesh for the optics, 190 bands, k·p interpolation between the k-points): 3.2 min on 4 vCPUs (AMD EPYC)."]}}